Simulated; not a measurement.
{"formula": "ScHf3V8", "space_group": "Cm", "property": "altermagnetism and spin splitting", "method": {"name": "r²SCAN", "program": "dft", "known_error": "Its classing of a given order agreed with a second analysis for all 137 antiferromagnets in our tests, so it is as sure as the calculated order and structure."}, "notes": ["The values leave out spin–orbit coupling.", "The remaining notes are on the crystal's structure and ground state.", "r²SCAN can give a metal moments that are too large, or that the real one lacks, and can choose the wrong order.", "r²SCAN's large moments on V made several metals' volumes over 5% too large in our tests."], "structure": {"cell": {"a": 9.26, "b": 5.246, "c": 8.419, "beta": 91.91}, "sites": [["Sc", "2a", 0, 0, 0], ["Hf", "2a", 0.0014, 0, 0.3788], ["Hf", "2a", 0.6568, 0, 0.8725], ["Hf", "2a", 0.6598, 0, 0.4988], ["V", "2a", 0.1632, 0, 0.6868], ["V", "2a", 0.3255, 0, 0.9385], ["V", "2a", 0.3264, 0, 0.4338], ["V", "2a", 0.5024, 0, 0.1908], ["V", "4b", 0.2546, 0.2713, 0.1919], ["V", "4b", 0.4156, 0.2531, 0.6839]], "relaxed_in": "r²SCAN", "starting_structure": "a calculated one from the Alexandria database"}, "values": {"is_altermagnet": false, "largest_spin_moment_within_a_sphere_μB": 1.87}, "ground_state": {"method": "r²SCAN", "program": "dft", "energy_above_hull_meV_per_atom": 66, "magnetic_order": "antiferromagnetic"}, "notes_on_the_results": {"notes": ["In the calculated order, spins are parallel out to 2.40 Å, and opposed in all of the V3–V5 pairs at 2.55 Å and in all of the V1–V2 pairs at 2.56 Å. An element's sites are numbered as they come in the structure. The real crystal's pattern can be another.", "It isn't an altermagnet, since a translation takes one spin's atoms to the other's, which makes the two spins' bands the same at every k-point. None of the orders that were searched is one.", "The remaining notes are on the crystal's structure and ground state.", "The crystal's relaxation began in space group P3m1 with 12 atoms in the primitive cell, and didn't keep that symmetry."]}}